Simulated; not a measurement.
{"formula": "Mg2Pd4SnSb", "space_group": "R-3m", "property": "electric field gradients and quadrupole couplings", "method": {"name": "r²SCAN", "program": "dft", "known_error": "In our tests on 74 crystals, 83 quadrupole couplings of various elements lay typically 10% from the measured ones, and within 25% four times in five, though small ones can be far off."}, "notes": ["The gradients are for atoms at rest. Vzz is the tensor's principal value of largest size. A coupling is the size of eQVzz/h, for the isotope's tabulated quadrupole moment Q (Stone, IAEA, INDC(NDS)-0833, 2021). A site's number counts its element's sites in the structure's order.", "Spin–orbit coupling is left out, which can move the gradients at and beside Sn and Sb. In our tests it moved some heavy elements' by next to nothing, and Bi's in Bi₂Se₃ by over half."], "caution": "Some of these results are doubtful; see the notes after them.", "structure": {"cell": {"a": 4.566, "c": 22.446}, "sites": [["Mg", "6c", 0, 0, 0.2507], ["Pd", "6c", 0, 0, 0.1241], ["Pd", "6c", 0, 0, 0.3742], ["Sn", "3a", 0, 0, 0], ["Sb", "3b", 0, 0, 0.5]], "relaxed_in": "r²SCAN", "starting_structure": "a calculated one from the Alexandria database"}, "values": {"sites": {"Mg": {"Vzz_1e21_V_per_m2": 0.04}, "Pd1": {"Vzz_1e21_V_per_m2": null}, "Pd2": {"Vzz_1e21_V_per_m2": null}, "Sn": {"Vzz_1e21_V_per_m2": -0.79, "asymmetry": 0.0}, "Sb": {"Vzz_1e21_V_per_m2": 1.47, "asymmetry": 0.0, "Vzz_axis": "along c (towards a neighbouring Pd)", "isotope": "121Sb", "quadrupole_coupling_size_MHz": 19.3, "highest_NQR_line_MHz": 5.79}}}, "ground_state": {"method": "r²SCAN", "program": "dft", "energy_above_hull_meV_per_atom": 25, "magnetic_order": "none"}, "notes_on_the_results": {"notes": ["In 10²¹ V/m², Vzz comes out as −0.11 (asymmetry 0.00) at Pd1 and −0.01 (asymmetry 0.00) at Pd2. That isn't given as a value, since it changes much with the k-points.", "At Sb, a coarser mesh of k-points changes the gradient by 24%.", "By Löwdin's projections, Sb's p orbital along the axis of Vzz holds 1.27 electrons, and the two across it 1.28 each on average. These counts move charge from anions to cations, so they compare only between sites with like neighbours, and to about 0.03 electron. In our tests an imbalance of under 0.2 electron followed the gradient poorly.", "At Mg and Sn, a coarser mesh of k-points may change the gradient by up to a quarter, or by 0.04 × 10²¹ V/m² where it is small.", "At Mg the asymmetry comes out as 0.00, and 25Mg's coupling and highest NQR line as 0.191 and 0.057 MHz. Only Vzz is given as a value, and it shows only that the gradient is near zero, since in a metal so small a one may be mostly the k-mesh's noise."]}, "run_times": {"this_property": ["r²SCAN single point with electric field gradients (8 atoms, 2,916 k-points): 13 s on 16 vCPUs (AMD EPYC).", "r²SCAN single point with electric field gradients (8 atoms, 1,372 k-points): 24 s on 4 vCPUs (AMD EPYC).", "r²SCAN single point (8 atoms, 864 k-points): 24 s on 4 vCPUs (AMD EPYC).", "Together these used 6.7 vCPU-minutes."]}}